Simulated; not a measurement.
{"formula": "Li2RaGeS4", "space_group": "I-42m", "property": "relaxed structure and formation energy", "method": {"name": "r²SCAN", "program": "dft", "known_error": "On compounds other than oxides and halides in our tests, it missed measured formation enthalpies by 0.06 eV per atom and volumes by 1.6% on average."}, "notes": ["A learned potential took the relaxation's first steps, and DFT finished it. No distortion of lower symmetry was looked for, except any that an order of spins or orbitals brings, so the crystal may be unstable against one.", "The values with spin–orbit coupling rest on a further run, with no atom moved. All the others leave it out.", "The hull is built from a list of measured and predicted phases of these elements, in the same method. Most of those were relaxed by a learned potential and then loosely by DFT, which in a few left the potential's cell as it was.", "The formation energy is relative to bcc Li, bcc Ra, diamond Ge and orthorhombic S₈.", "Our list of phases has no other structure of this formula, so none was compared.", "Nearly all the compounds of Ra from which the hull is built are copies of like elements' compounds, so a missing competing phase is likelier than usual.", "Radium has no stable isotope, so this crystal is radioactive.", "The gap in r²SCAN is typically 20 to 30% too narrow, by our tests."], "structure": {"cell": {"a": 6.721, "c": 8.357}, "sites": [["Li", "4d", 0, 0.5, 0.25], ["Ra", "2a", 0, 0, 0], ["Ge", "2b", 0, 0, 0.5], ["S", "8i", 0.1891, 0.1891, 0.3436]], "relaxed_in": "r²SCAN", "before_relaxation": {"source": "a guess, made by putting other elements into another crystal's structure, with its cell estimated from like compounds, by learned potentials and a fit to DFT's volumes", "space_group": "I-42m", "cell": {"a": 6.754, "c": 8.379}, "sites": [["Li", "4d", 0, 0.5, 0.25], ["Ra", "2a", 0, 0, 0], ["Ge", "2b", 0, 0, 0.5], ["S", "8i", 0.1873, 0.1873, 0.3436]]}}, "values": {"formation_energy_eV_per_atom": -1.416, "energy_above_hull_meV_per_atom": 0, "cohesive_energy_eV_per_atom": 3.96, "band_gap_eV": 2.69, "gap_is_direct": true, "least_direct_gap_eV": 2.69, "density_g_per_cm3": 3.88, "volume_Å3_per_atom": 23.59, "magnetic_order": "none", "formation_energy_with_spin_orbit_eV_per_atom": -1.416, "band_gap_with_spin_orbit_eV": 2.69, "least_direct_gap_with_spin_orbit_eV": 2.69, "dimensions_of_bonding": 3, "is_polar": false, "nearest_neighbours_Å": {"Ge–S": 2.22, "Li–S": 2.57, "Ra–S": 3.23}, "neighbours": {"Li": "4 S at 2.57 Å [LiS₄, with angles of 95 and 145°]", "Ra": "8 S (4 at 3.23 and 4 at 3.39 Å) [RaS₈ triangular dodecahedron]", "Ge": "4 S at 2.22 Å [GeS₄ tetrahedron]", "S": "1 Ge at 2.22 Å, 2 Li at 2.57 Å and 2 Ra at 3.23 and 3.39 Å"}, "shortest_distances_of_other_pairs_Å": {"Li–Ra": 3.96, "Li–Ge": 3.96}, "lowest_mixture_of_other_formulas": [{"formula": "Li4GeS4", "space_group": "Pnma", "share_of_atoms": 0.562, "formation_energy_eV_per_atom": -1.211, "structure_is_from": "the Materials Project"}, {"formula": "Ra2GeS4", "space_group": "P2_1/m", "share_of_atoms": 0.438, "formation_energy_eV_per_atom": -1.661, "structure_is_by_analogy": true}], "energy_above_that_mixture_meV_per_atom": -8}, "notes_on_the_results": {"notes": ["Through its 4 S, Li shares edges with 4 Ra, and corners with 4 Li (Li–S–Li 135°) and 4 Ge. Through its 8 S, Ra shares edges with 8 Li and 2 Ge, and corners with 8 Ra and 4 Ge. Through its 4 S, Ge shares edges with 2 Ra, and corners with 8 Li and 4 Ra.", "The relaxed crystal is itself among the listed phases, one built by analogy with a form of Li₂BaGeS₄.", "No moments survive from a start with parallel spins.", "The band gap is direct, at the zone-boundary point k = (0, 0, 1). Here k is in the reciprocal axes of the conventional cell."]}, "run_times": {"relaxation_and_ground_state": ["The learned potential PET-MAD, first guess at the structure, which DFT may not use (8 atoms): 19 s on 4 vCPUs (AMD EPYC).", "r²SCAN single point, 3 runs (8 atoms): from 8 s (32 k-points) to 34 s (75 k-points, spin-polarised) on 4 vCPUs (Intel Xeon), summing to 60 s.", "r²SCAN relaxation (8 atoms, 75 k-points, 5 steps): 45 s on 4 vCPUs (Intel Xeon).", "r²SCAN single point with band energies, 2 runs (8 atoms, 75 k-points): 11 s (bands at 10 k-points) and 23 s (bands at 59 k-points) on 4 vCPUs (Intel Xeon).", "r²SCAN+SOC single point with band energies (8 atoms, 32 k-points, bands at 7 k-points): 53 s on 4 vCPUs (Intel Xeon).", "Together these used 14 vCPU-minutes."]}}